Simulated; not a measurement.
{"formula": "Ca2TiO4", "space_group": "Fddd", "property": "band gap", "method": {"name": "HSE06, without phonons or spin–orbit coupling, but for the values that name the coupling", "program": "dft"}, "notes": ["HSE06's band edges were sought on its k-mesh, at points where the ground state's bands lie at or near their edges, and where its own levels pointed to a narrower gap. So a place that symmetry doesn't fix is usually taken from those bands, and is only rough.", "Coordinates of k are in the reciprocal axes of the conventional cell."], "caution": "The crystal's structure or ground state is in some doubt; see the notes after the results.", "structure": {"origin_choice": 2, "cell": {"a": 6.374, "b": 10.242, "c": 12.304}, "sites": [["Ca", "16f", 0.125, 0.4365, 0.125], ["Ti", "8a", 0.125, 0.125, 0.125], ["O", "32h", 0.0361, 0.2596, 0.4498]], "relaxed_in": "r²SCAN", "starting_structure": "a calculated one from the Alexandria database"}, "values": {"band_gap_eV": 5.26, "gap_type": "indirect", "valence_top_at": "near k = (0, 0.54, 0)", "conduction_bottom_at": "Γ", "least_direct_gap_eV": 5.35, "least_direct_gap_at": "Γ", "band_gap_with_spin_orbit_eV": 5.26}, "ground_state": {"method": "r²SCAN", "program": "dft", "energy_above_hull_meV_per_atom": 47, "band_gap_eV": 4.21, "magnetic_order": "none"}, "notes_on_the_results": {"notes": ["Spin–orbit coupling doesn't change the gap in r²SCAN on this structure, and so is taken not to change HSE06's.", "The remaining notes are on the crystal's structure and ground state.", "The crystal lies 47 meV per atom above another structure of this formula, one built by analogy with a form of Ca₂GeO₄, in space group Pnma."], "on_the_method": {"known_error": "In our tests on 35 oxides of early transition metals to which it gave over 4 eV, HSE06's gap was always wider than the measured one, mostly an edge of absorption, by 1.0 eV on average."}}, "run_times": {"this_property": ["HSE06 single point with band energies (14 atoms, 3×3×3 k-mesh, bands at 6 k-points): 18 s on 16 vCPUs (AMD EPYC).", "r²SCAN+SOC single point with band energies (14 atoms, 45 k-points, with a search for the band edges over many further k-points): 16 s on 16 vCPUs (AMD EPYC).", "Together these used 9.1 vCPU-minutes.", "Of these, the runs added for a study of the band edges with spin–orbit coupling (methods run: r²SCAN+SOC) used 4.3 vCPU-minutes.", "A calculation may also rest on runs that weren't added for it."]}}